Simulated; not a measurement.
{"material": "Hf(0001) on Sr-ended SrHfO₃(101) (orthorhombic perovskite structure)", "family": "metal films on oxides and halides", "design": {"metal": "Hf(0001)", "substrate": "SrHfO3(101):Sr"}, "interface": "Hf(0001) on Sr-ended SrHfO₃(101) (orthorhombic perovskite structure)", "metal_structure": "hcp", "model": "A clean film on a clean face, at 0 K. It is strained to a common cell with at least six of its atoms to a layer, and never to a smaller one or a multiple of that, even where the two lattices match, so it usually meets the face at many different sites. The work of adhesion is the work to part them, or twice the metal's surface energy if that is less. The contact angle follows from it by the Young–Dupré equation.", "method": "r²SCAN+rVV10 with PAW at 450 eV, in the DFT code. The learned potential PET-MAD searched for the face's reconstruction and the film's placing, and DFT relaxed the lowest that it found, with the ceramic's lower half held and the film's outer layers rigid. There is no dipole correction. Each material's crystal and surface energy, and an insulator's band edges, were calculated once beforehand, and aren't among this design's timed runs.", "check_against_measurements": {"summary": "The work of adhesion was compared with published wetting, mostly read at second hand (Harding 1970, Ogino 1973, Li 1992, Gladkikh 2015, and others). Nearly all is of liquid drops, whose works were divided by 0.78, the median ratio of the liquids' measured tensions to the calculated surface energies. On 46 pairs, changes were 0.73 J/m² off, against 0.84 for predicting none, but changes of substrate alone were no better than predicting none, and Fe, Co and Ni on silica came out about 1 J/m² too low. So the least change is supported only for a change of metal. A single contact angle, fitted to all pairs, does better, at 0.60. Pairs that reacted in the laboratory were left out, though some are allowed here, such as Ti on MgO. The angle was not scored, and the height and the barrier are unchecked. Three pairs that were found later, on Y₂O₃ and BaTiO₃, were missed by 0.4 to 0.6 J/m², and leave those figures nearly as they are. Only 16 of the listed crystals were compared, so the rest are unchecked, as are films of Sb, Bi and compounds.", "properties": {"work of adhesion": {"bar": "missed, with an error in a change of 0.73 J/m² where at most 0.45 was allowed, and 73% of signs right where 80% were needed", "least_change_taken_as_resolved": "0.8 J/m²"}}, "failed": {"a work of adhesion's change between two substrates": "an error in a change of 0.68 J/m², against a bar of 0.45 and 0.60 for predicting no change"}}, "warnings": ["This face's ending names its highest atoms, or an ionic crystal's highest cation, which needn't make up its whole outer plane."], "work_of_adhesion_J_per_m2": 1.39, "work_to_part_J_per_m2": 1.39, "work_to_part_before_sides_relax_J_per_m2": 2.55, "work_to_part_by_PET_MAD_J_per_m2": 1.23, "given_back_as_sides_relax_J_per_m2": {"film": 0.76, "ceramic": 0.39}, "contact_angle_degrees": 111, "metal_surface_energy_J_per_m2": 2.17, "ceramic_surface_energy_mean_of_both_faces_J_per_m2": 1.5, "first_layer_above_highest_ceramic_atom_angstrom": 2.59, "first_layer_to_nearest_ceramic_atom": {"Hf–O": {"least_angstrom": 2.06, "mean_angstrom": 3.16, "film_atoms": 15, "film_atoms_near_the_least": 6, "near_means_within_angstrom": 0.35}, "Hf–Hf": {"least_angstrom": 4.21, "mean_angstrom": 5.03, "film_atoms": 15, "film_atoms_near_the_least": 6, "near_means_within_angstrom": 0.35}, "Hf–Sr": {"least_angstrom": 3.21, "mean_angstrom": 3.42, "film_atoms": 15, "film_atoms_near_the_least": 13, "near_means_within_angstrom": 0.35}}, "in_the_top_angstrom_of_a_cell_of_the_bare_face": "4 O and 4 Sr", "area_angstrom2": 132.8, "film_principal_strains": [0.0219, -0.0146], "angle_as_laid_between_film_shortest_in_plane_bond_and_face_shortest_repeat_degrees": 0.0, "k_mesh": [2, 2, 1], "electron_barrier_with_HSE06_edges_eV": 1.43, "ceramic_HSE06_gap_on_its_mesh_eV": 5.88, "barrier_range_over_the_middle_atoms_eV": 0.45, "barrier_definition": "The bulk's HSE06 conduction edge, lined up on the electrostatic potential at the slab's middle atoms, less the slab's r²SCAN+rVV10 Fermi level. The range is the span of those atoms' line-ups. That span is between single sites of a thin, relaxed slab, and isn't the mean's error. In 173 test designs the innermost atoms alone moved the mean by at most about 0.25 eV.", "bulk_HSE06_and_r2SCAN_edges_seconds_on_16_CPUs": 79, "crystals": ["SrHfO₃ is indexed in Pnma, with a = 5.781 Å, b = 8.139 Å, c = 5.754 Å, as DFT relaxed it. It started from the Materials Project's entry mp-3378, which PET-MAD relaxed first."], "structure_relaxed_by_PET_MAD": {"cell_angstrom": [[-8.156, 8.139, 0.0], [-8.156, -8.139, 0.0], [0.0, 0.0, 32.035]], "elements": ["O", "O", "O", "O", "O", "O", "O", "O", "Hf", "Hf", "Hf", "Hf", "Hf", "Hf", "Hf", "Hf", "O", "O", "O", "O", "O", "O", "O", "O", "Sr", "Sr", "Sr", "Sr", "O", "O", "O", "O", "O", "O", "O", "O", "Sr", "Sr", "Sr", "Sr", "O", "O", "O", "O", "O", "O", "O", "O", "Hf", "Hf", "Hf", "Hf", "Hf", "Hf", "Hf", "Hf", "O", "O", "O", "O", "O", "O", "O", "O", "Sr", "Sr", "Sr", "Sr", "O", "O", "O", "O", "O", "O", "O", "O", "Sr", "Sr", "Sr", "Sr", "O", "O", "O", "O", "O", "O", "O", "O", "Hf", "Hf", "Hf", "Hf", "Hf", "Hf", "Hf", "Hf", "O", "O", "O", "O", "O", "O", "O", "O", "Sr", "Sr", "Sr", "Sr", "O", "O", "O", "O", "O", "O", "O", "O", "Sr", "Sr", "Sr", "Sr", "Hf", "Hf", "Hf", "Hf", "Hf", "Hf", "Hf", "Hf", "Hf", "Hf", "Hf", "Hf", "Hf", "Hf", "Hf", "Hf", "Hf", "Hf", "Hf", "Hf", "Hf", "Hf", "Hf", "Hf", "Hf", "Hf", "Hf", "Hf", "Hf", "Hf", "Hf", "Hf", "Hf", "Hf", "Hf", "Hf", "Hf", "Hf", "Hf", "Hf", "Hf", "Hf", "Hf", "Hf", "Hf", "Hf", "Hf", "Hf", "Hf", "Hf", "Hf", "Hf", "Hf", "Hf", "Hf", "Hf", "Hf", "Hf", "Hf", "Hf"], "positions_angstrom": [[-6.122, 2.038, 5.5], [-6.122, -6.101, 5.5], [-12.189, -4.011, 5.71], [-4.033, -4.011, 5.71], [-12.189, -0.052, 5.711], [-4.033, -0.052, 5.711], [-10.022, -2.032, 5.634], [-10.022, 6.107, 5.634], [-6.05, 0.064, 5.914], [-14.206, 0.064, 5.914], [-2.015, -0.028, 5.94], [-10.172, -0.028, 5.94], [-10.172, -4.036, 5.939], [-10.172, 4.103, 5.939], [-6.05, 4.012, 5.914], [-6.05, -4.127, 5.914], [-10.167, -6.102, 6.118], [-10.167, 2.037, 6.118], [-8.111, 0.047, 6.132], [-8.111, -8.092, 6.132], [-8.111, 4.029, 6.132], [-8.111, -4.111, 6.132], [-6.13, 6.108, 6.062], [-6.13, -2.032, 6.062], [-12.262, -2.033, 7.646], [-4.105, -2.033, 7.646], [-8.143, -2.033, 7.68], [-8.143, 6.106, 7.68], [-5.843, 3.756, 7.849], [-5.843, -4.383, 7.849], [-5.844, 0.319, 7.849], [-14.0, 0.319, 7.849], [-10.41, -0.288, 7.866], [-2.254, -0.288, 7.866], [-10.411, -3.78, 7.866], [-10.411, 4.36, 7.866], [-8.049, 2.038, 7.774], [-8.049, -6.101, 7.774], [-3.907, 2.037, 7.86], [-12.064, 2.037, 7.86], [-9.921, -6.104, 9.518], [-9.921, 2.035, 9.518], [-8.105, 4.385, 9.659], [-8.105, -3.754, 9.659], [-8.106, 7.824, 9.66], [-8.106, -0.316, 9.66], [-13.878, -2.034, 9.631], [-5.722, -2.034, 9.631], [-1.977, 0.008, 9.923], [-10.134, 0.008, 9.923], [-6.075, 0.005, 9.916], [-14.231, 0.005, 9.916], [-6.074, 4.066, 9.916], [-6.074, -4.074, 9.916], [-10.134, -4.076, 9.923], [-10.134, 4.063, 9.923], [-6.416, 2.035, 10.115], [-6.416, -6.104, 10.115], [-4.029, 0.302, 10.154], [-12.185, 0.302, 10.154], [-4.029, 3.768, 10.154], [-12.185, 3.768, 10.154], [-10.372, -2.035, 10.237], [-2.215, -2.035, 10.237], [-8.197, -2.034, 11.778], [-8.13, 6.105, 11.739], [-12.304, -2.033, 11.828], [-4.151, -2.033, 11.818], [-9.865, -4.305, 11.996], [-9.868, 3.681, 11.898], [-1.709, 0.385, 11.898], [-9.862, 0.233, 11.997], [-14.392, -0.292, 12.003], [-6.341, -0.248, 11.987], [-6.236, 4.358, 12.003], [-6.34, -3.823, 11.987], [-3.932, 2.037, 11.968], [-12.091, 2.034, 11.967], [-8.015, 2.02, 12.031], [-8.015, -6.088, 12.032], [-5.795, 2.009, 13.75], [-13.954, 2.061, 13.748], [-12.164, -3.78, 13.82], [-4.02, -3.833, 13.744], [-12.163, -0.289, 13.819], [-4.02, -0.24, 13.744], [-9.766, -2.036, 13.862], [-9.833, 6.104, 13.59], [-6.095, -0.039, 14.028], [-14.21, 0.024, 14.068], [-6.054, 4.045, 14.065], [-6.095, -4.032, 14.028], [-1.955, -0.028, 13.904], [-10.134, -0.015, 14.03], [-10.135, -4.056, 14.03], [-10.113, 4.096, 13.904], [-2.184, 2.047, 14.166], [-10.339, 2.021, 14.168], [-8.092, 0.26, 14.425], [-8.058, -7.888, 14.148], [-8.058, 3.816, 14.146], [-8.093, -4.33, 14.426], [-6.249, 6.103, 14.512], [-6.336, -2.035, 14.212], [-12.3, -2.037, 15.826], [-3.878, -2.036, 15.791], [-8.232, -2.04, 15.946], [-8.362, 6.102, 15.936], [-5.821, 3.498, 16.16], [-5.633, -3.982, 16.165], [-5.635, -0.086, 16.166], [-13.973, 0.568, 16.159], [-10.47, -0.254, 16.155], [-2.036, -0.248, 15.888], [-10.473, -3.822, 16.155], [-10.191, 4.316, 15.888], [-8.358, 2.204, 16.025], [-8.361, -6.278, 16.026], [-3.969, 1.794, 15.79], [-12.126, 2.272, 15.791], [-16.441, -0.431, 19.169], [-19.167, 1.204, 19.092], [-21.969, 3.236, 18.216], [-13.812, 0.818, 18.222], [-16.382, 2.718, 19.186], [-18.833, 4.285, 18.206], [-13.519, -2.044, 19.146], [-11.014, 2.847, 19.093], [-13.874, 4.338, 18.196], [-16.408, 6.093, 19.193], [-10.676, -0.23, 18.203], [-16.442, -3.66, 19.17], [-11.227, 6.096, 19.183], [-13.873, 7.859, 18.196], [-16.378, 9.471, 19.188], [-14.473, -0.351, 21.419], [-17.226, 1.212, 21.547], [-19.9, 3.005, 21.331], [-11.742, 1.059, 21.337], [-14.341, 2.842, 21.322], [-17.139, 4.442, 21.528], [-19.734, 6.104, 21.429], [-9.07, 2.85, 21.547], [-11.756, 4.432, 21.55], [-14.316, 6.104, 21.277], [-17.135, 7.758, 21.527], [-14.471, -3.723, 21.422], [-17.222, -2.039, 21.505], [-19.912, -0.369, 21.549], [-14.339, 9.364, 21.326], [-16.3, -0.41, 24.021], [-19.018, 1.218, 24.021], [-21.737, 2.845, 24.021], [-13.581, 1.218, 24.021], [-16.3, 2.845, 24.021], [-19.018, 4.473, 24.021], [-13.581, -2.038, 24.021], [-10.862, 2.845, 24.021], [-13.581, 4.473, 24.021], [-16.3, 6.101, 24.021], [-10.862, -0.41, 24.021], [-16.3, -3.666, 24.021], [-10.862, 6.101, 24.021], [-13.581, 7.729, 24.021], [-16.3, 9.357, 24.021], [-14.487, -0.41, 26.535], [-17.206, 1.218, 26.535], [-19.925, 2.846, 26.535], [-11.768, 1.218, 26.535], [-14.487, 2.846, 26.535], [-17.206, 4.473, 26.535], [-19.925, 6.101, 26.535], [-9.05, 2.846, 26.535], [-11.768, 4.473, 26.535], [-14.487, 6.101, 26.535], [-17.206, 7.729, 26.535], [-14.487, -3.666, 26.535], [-17.206, -2.038, 26.535], [-19.925, -0.41, 26.535], [-14.487, 9.357, 26.535]]}, "structure_relaxed_by_DFT": {"cell_angstrom": [[-8.156, 8.139, 0.0], [-8.156, -8.139, 0.0], [0.0, 0.0, 32.035]], "elements": ["O", "O", "O", "O", "O", "O", "O", "O", "Hf", "Hf", "Hf", "Hf", "Hf", "Hf", "Hf", "Hf", "O", "O", "O", "O", "O", "O", "O", "O", "Sr", "Sr", "Sr", "Sr", "O", "O", "O", "O", "O", "O", "O", "O", "Sr", "Sr", "Sr", "Sr", "O", "O", "O", "O", "O", "O", "O", "O", "Hf", "Hf", "Hf", "Hf", "Hf", "Hf", "Hf", "Hf", "O", "O", "O", "O", "O", "O", "O", "O", "Sr", "Sr", "Sr", "Sr", "O", "O", "O", "O", "O", "O", "O", "O", "Sr", "Sr", "Sr", "Sr", "O", "O", "O", "O", "O", "O", "O", "O", "Hf", "Hf", "Hf", "Hf", "Hf", "Hf", "Hf", "Hf", "O", "O", "O", "O", "O", "O", "O", "O", "Sr", "Sr", "Sr", "Sr", "O", "O", "O", "O", "O", "O", "O", "O", "Sr", "Sr", "Sr", "Sr", "Hf", "Hf", "Hf", "Hf", "Hf", "Hf", "Hf", "Hf", "Hf", "Hf", "Hf", "Hf", "Hf", "Hf", "Hf", "Hf", "Hf", "Hf", "Hf", "Hf", "Hf", "Hf", "Hf", "Hf", "Hf", "Hf", "Hf", "Hf", "Hf", "Hf", "Hf", "Hf", "Hf", "Hf", "Hf", "Hf", "Hf", "Hf", "Hf", "Hf", "Hf", "Hf", "Hf", "Hf", "Hf", "Hf", "Hf", "Hf", "Hf", "Hf", "Hf", "Hf", "Hf", "Hf", "Hf", "Hf", "Hf", "Hf", "Hf", "Hf"], "positions_angstrom": [[-6.122, 2.038, 5.5], [-6.122, -6.101, 5.5], [-12.189, -4.011, 5.71], [-4.033, -4.011, 5.71], [-12.189, -0.052, 5.711], [-4.033, -0.052, 5.711], [-10.022, -2.032, 5.634], [-10.022, 6.107, 5.634], [-6.05, 0.064, 5.914], [-14.206, 0.064, 5.914], [-2.015, -0.028, 5.94], [-10.172, -0.028, 5.94], [-10.172, -4.036, 5.939], [-10.172, 4.103, 5.939], [-6.05, 4.012, 5.914], [-6.05, -4.127, 5.914], [-10.167, -6.102, 6.118], [-10.167, 2.037, 6.118], [-8.111, 0.047, 6.132], [-8.111, -8.092, 6.132], [-8.111, 4.029, 6.132], [-8.111, -4.111, 6.132], [-6.13, 6.108, 6.062], [-6.13, -2.032, 6.062], [-12.262, -2.033, 7.646], [-4.105, -2.033, 7.646], [-8.143, -2.033, 7.68], [-8.143, 6.106, 7.68], [-5.843, 3.756, 7.849], [-5.843, -4.383, 7.849], [-5.844, 0.319, 7.849], [-14.0, 0.319, 7.849], [-10.41, -0.288, 7.866], [-2.254, -0.288, 7.866], [-10.411, -3.78, 7.866], [-10.411, 4.36, 7.866], [-8.049, 2.038, 7.774], [-8.049, -6.101, 7.774], [-3.907, 2.037, 7.86], [-12.064, 2.037, 7.86], [-9.921, -6.104, 9.518], [-9.921, 2.035, 9.518], [-8.105, 4.385, 9.659], [-8.105, -3.754, 9.659], [-8.106, 7.824, 9.66], [-8.106, -0.316, 9.66], [-13.878, -2.034, 9.631], [-5.722, -2.034, 9.631], [-1.977, 0.008, 9.923], [-10.134, 0.008, 9.923], [-6.075, 0.005, 9.916], [-14.231, 0.005, 9.916], [-6.074, 4.066, 9.916], [-6.074, -4.074, 9.916], [-10.134, -4.076, 9.923], [-10.134, 4.063, 9.923], [-6.416, 2.035, 10.115], [-6.416, -6.104, 10.115], [-4.029, 0.302, 10.154], [-12.185, 0.302, 10.154], [-4.029, 3.768, 10.154], [-12.185, 3.768, 10.154], [-10.372, -2.035, 10.237], [-2.215, -2.035, 10.237], [-8.19, -2.035, 11.81], [-8.111, 6.104, 11.746], [-12.301, -2.035, 11.839], [-4.173, -2.035, 11.834], [-9.862, -4.298, 11.976], [-9.849, 3.658, 11.87], [-1.693, 0.41, 11.87], [-9.862, 0.227, 11.976], [-14.388, -0.287, 11.979], [-6.337, -0.239, 11.967], [-6.232, 4.356, 11.979], [-6.336, -3.832, 11.967], [-3.938, 2.04, 11.981], [-12.094, 2.03, 11.981], [-8.006, 1.997, 12.049], [-8.006, -6.069, 12.05], [-5.8, 2.004, 13.75], [-13.954, 2.061, 13.751], [-12.168, -3.786, 13.779], [-4.023, -3.846, 13.712], [-12.168, -0.292, 13.779], [-4.023, -0.229, 13.712], [-9.796, -2.037, 13.851], [-9.874, 6.102, 13.522], [-6.087, -0.036, 14.039], [-14.201, 0.024, 14.063], [-6.045, 4.042, 14.063], [-6.086, -4.038, 14.039], [-1.956, -0.031, 13.865], [-10.148, -0.012, 14.024], [-10.147, -4.062, 14.024], [-10.112, 4.097, 13.866], [-2.204, 2.046, 14.109], [-10.361, 2.019, 14.111], [-8.097, 0.262, 14.379], [-8.052, -7.898, 14.102], [-8.052, 3.824, 14.102], [-8.096, -4.338, 14.377], [-6.251, 6.102, 14.48], [-6.343, -2.037, 14.133], [-12.317, -2.038, 15.832], [-3.841, -2.036, 15.762], [-8.206, -2.037, 15.895], [-8.373, 6.104, 15.909], [-5.792, 3.513, 16.149], [-5.646, -3.954, 16.161], [-5.646, -0.118, 16.161], [-13.947, 0.552, 16.149], [-10.497, -0.205, 16.142], [-2.025, -0.222, 15.831], [-10.496, -3.871, 16.141], [-10.18, 4.291, 15.831], [-8.345, 2.211, 15.98], [-8.347, -6.286, 15.98], [-3.926, 1.75, 15.802], [-12.081, 2.318, 15.805], [-16.45, -0.423, 19.095], [-19.137, 1.184, 19.09], [-21.965, 3.266, 18.197], [-13.809, 0.795, 18.195], [-16.376, 2.693, 19.119], [-18.833, 4.262, 18.196], [-13.606, -2.039, 19.141], [-10.983, 2.879, 19.093], [-13.845, 4.433, 18.224], [-16.442, 6.102, 19.104], [-10.677, -0.199, 18.197], [-16.45, -3.654, 19.095], [-11.232, 6.101, 19.133], [-13.845, 7.774, 18.224], [-16.377, 9.51, 19.118], [-14.523, -0.31, 21.35], [-17.237, 1.197, 21.457], [-19.966, 3.002, 21.251], [-11.81, 1.063, 21.256], [-14.379, 2.849, 21.281], [-17.222, 4.399, 21.382], [-19.762, 6.101, 21.326], [-9.081, 2.866, 21.457], [-11.817, 4.479, 21.473], [-14.407, 6.1, 21.259], [-17.223, 7.804, 21.382], [-14.523, -3.767, 21.351], [-17.249, -2.038, 21.389], [-19.974, -0.416, 21.472], [-14.379, 9.353, 21.281], [-16.359, -0.41, 23.913], [-19.078, 1.218, 23.913], [-21.796, 2.845, 23.913], [-13.64, 1.218, 23.913], [-16.359, 2.845, 23.913], [-19.078, 4.473, 23.913], [-13.64, -2.038, 23.913], [-10.921, 2.845, 23.913], [-13.64, 4.473, 23.913], [-16.359, 6.101, 23.913], [-10.921, -0.41, 23.913], [-16.359, -3.666, 23.913], [-10.921, 6.101, 23.913], [-13.64, 7.729, 23.913], [-16.359, 9.357, 23.913], [-14.546, -0.41, 26.427], [-17.265, 1.218, 26.427], [-19.984, 2.845, 26.427], [-11.827, 1.218, 26.427], [-14.546, 2.845, 26.427], [-17.265, 4.473, 26.427], [-19.984, 6.101, 26.427], [-9.109, 2.845, 26.427], [-11.827, 4.473, 26.427], [-14.546, 6.101, 26.427], [-17.265, 7.729, 26.427], [-14.546, -3.666, 26.427], [-17.265, -2.038, 26.427], [-19.984, -0.41, 26.427], [-14.546, 9.357, 26.427]]}, "run_times": ["search of a film's placings with PET-MAD (180 atoms): 174 s on 16 vCPUs (Intel Xeon).", "r²SCAN+rVV10 relaxation of a slab, 6 runs (60 to 180 atoms): 49 to 1,300 s each on 16 vCPUs (AMD EPYC, Intel Xeon).", "r²SCAN+rVV10 levels of a slab (180 atoms): 216 s on 16 vCPUs (AMD EPYC)."]}